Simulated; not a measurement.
{"material": "amorphous Nb₀.₇Hf₀.₃O₂.₃₅ on 4H-SiC", "family": "amorphous insulators on GaN and silicon carbide", "design": {"channel": "4H-SiC", "host": "Nb", "guest": "Hf", "share": 0.3, "nitrogen": 0}, "what": "one cell of amorphous Nb₀.₇Hf₀.₃O₂.₃₅", "formula": "Hf9Nb20O68", "method": "Quenched from the melt with the learned potential PET-MAD, which also gave the vibrations, and relaxed with its cell in r²SCAN (our DFT code). The gap with vibrations is from one snapshot, so its difference from the gap at rest is noisy. A gap is at Γ. It passes over one filled level for every 20 anions, and up to as many empty ones that are spread over fewer than ten atoms. The number of empty levels that are passed over is 0 in r²SCAN, 0 in HSE06, and in dielectric-dependent PBE0 0 at rest and 1 in the snapshot. So those four gaps may not all end on the same level. With no empty level passed over in each, and the same filled ones, the gaps would be 3.59, 4.63, 5.28 and 5.10 eV. Our DFT code is version 0.2.0, and VASP is version 6.6.1, in our patched build r10. PET-MAD gives forces in two ways, as the gradient of its energy and by a quicker direct prediction, which needn't agree with it. This cell was quenched with the gradient, and the glasses in the method's own check against measurements with the direct forces. The optical permittivity is from r²SCAN in VASP.", "check_against_measurements": {"summary": "Barriers for holes were compared with 18 photoemission values from three groups, mostly of simple oxides on GaN. A change of insulator within one group's values was 0.63 eV off, against 1.03 eV for predicting no change, but among the metal oxides alone it was hardly better than predicting no change. Barriers for electrons failed the same check (1.6 eV off, no better than no change), and oxynitrides, the interface's own dipole and the other properties are unchecked.", "properties": {"barrier for holes": {"bar": "missed, with an error in a change of 0.63 eV, where 0.5 was allowed and predicting no change gives 1.03", "least_change_taken_as_resolved": "0.65 eV"}}, "failed": {"barrier for electrons": "an error in a change of 1.63 eV, against a bar of 0.50 and 1.60 for predicting no change"}}, "known_limit": "Against 12 measured cases on GaN and SiC, ten of this method's conduction edges were within about 0.8 eV, as often high as low. MgO's was about 3 eV too low, and that of an oxide of Al and Ti 1.5 eV too high. So a change in the barrier for electrons between insulators was no better than predicting none.", "caveats": ["By our own rule, a cell is partly crystallised if its cations' strongest Bragg peak is over half a perfect crystal's. Glassy ones have 0.15 to 0.4 of it, and some lie between.", "The hybrid's gaps of these glasses can miss those of real films by about 2 eV either way. Silica's is 9.9 eV against a measured 8.9 (Afanas'ev and Stesmans, 2000), and MgO's barriers on GaN are 2.3 eV for holes and 0.1 for electrons, against a measured 1.2 and 2.8 (Supardan and colleagues, 2019)."], "quench_ps": 14.1, "partly_crystallised": false, "density_g_cm3": 5.111, "optical_permittivity_zz": 4.208, "gap_ev": {"r2scan": 3.593, "hse06": 4.631, "dielectric_dependent_pbe0": 5.285, "dielectric_dependent_pbe0_with_vibrations": 5.21}, "cations": {"Hf": {"anions_around": 6.0, "median_bond_angstrom": 2.082}, "Nb": {"anions_around": 5.35, "median_bond_angstrom": 1.936}}, "largest_force_left_ev_angstrom": 0.041, "structure_from_learned_potential": {"lattice_angstrom": [[11.515, 0.0, 0.0], [0.0, 11.515, 0.0], [0.0, 0.0, 11.515]], "sites_fractional": [["Hf", 0.4124, 0.6891, 0.2611], ["O", 0.9057, 0.8232, 0.4649], ["O", 0.8346, 0.9604, 0.2469], ["O", 0.8979, 0.8384, 0.8643], ["Nb", 0.3358, 0.949, 0.9496], ["Nb", 0.9401, 0.5569, 0.0408], ["Nb", 0.7887, 0.7192, 0.803], ["Nb", 0.5292, 0.127, 0.7299], ["O", 0.4437, 0.0648, 0.8451], ["O", 0.5151, 0.5111, 0.9084], ["O", 0.2474, 0.9348, 0.5029], ["Nb", 0.7476, 0.0564, 0.1559], ["O", 0.7453, 0.9823, 0.0191], ["O", 0.4198, 0.3995, 0.1093], ["O", 0.7653, 0.7107, 0.3106], ["Nb", 0.7136, 0.5628, 0.2746], ["Nb", 0.5921, 0.4505, 0.7657], ["O", 0.6416, 0.2088, 0.071], ["Hf", 0.365, 0.584, 0.5593], ["O", 0.8287, 0.18, 0.9249], ["O", 0.8593, 0.2496, 0.4281], ["O", 0.42, 0.8227, 0.8882], ["O", 0.2521, 0.632, 0.2623], ["O", 0.4486, 0.182, 0.5903], ["O", 0.4169, 0.9992, 0.0708], ["Hf", 0.2498, 0.2288, 0.2304], ["O", 0.9492, 0.5001, 0.5352], ["O", 0.5029, 0.9483, 0.6528], ["Nb", 0.9515, 0.6836, 0.5238], ["Hf", 0.0453, 0.8329, 0.9711], ["Hf", 0.9194, 0.8055, 0.2838], ["O", 0.3359, 0.2426, 0.3912], ["O", 0.0633, 0.2289, 0.8223], ["O", 0.5636, 0.2842, 0.3248], ["Hf", 0.531, 0.807, 0.7624], ["Hf", 0.8125, 0.0069, 0.8484], ["O", 0.4195, 0.7382, 0.6455], ["Nb", 0.4668, 0.2898, 0.4655], ["O", 0.0619, 0.913, 0.3261], ["O", 0.4704, 0.9882, 0.4069], ["Nb", 0.0989, 0.4754, 0.6021], ["O", 0.5544, 0.5899, 0.2754], ["O", 0.7092, 0.3936, 0.8959], ["O", 0.4196, 0.8535, 0.2315], ["O", 0.2246, 0.0579, 0.8744], ["O", 0.9857, 0.4057, 0.2966], ["Nb", 0.3953, 0.5265, 0.0062], ["O", 0.2466, 0.5533, 0.6837], ["O", 0.0436, 0.5219, 0.7566], ["O", 0.0497, 0.6513, 0.9453], ["O", 0.752, 0.4756, 0.4026], ["O", 0.6731, 0.4143, 0.1552], ["Nb", 0.1027, 0.1336, 0.9426], ["O", 0.8462, 0.2039, 0.1719], ["Nb", 0.778, 0.3058, 0.0032], ["Nb", 0.4379, 0.0138, 0.2485], ["O", 0.3995, 0.7173, 0.4364], ["O", 0.2078, 0.8834, 0.0248], ["O", 0.0071, 0.6512, 0.3558], ["O", 0.1126, 0.3198, 0.604], ["O", 0.6412, 0.2967, 0.5331], ["O", 0.4157, 0.1856, 0.182], ["O", 0.9972, 0.0121, 0.9719], ["O", 0.9698, 0.7814, 0.1175], ["O", 0.681, 0.0907, 0.7567], ["Nb", 0.157, 0.6284, 0.8122], ["O", 0.2594, 0.5477, 0.9206], ["Nb", 0.5484, 0.3051, 0.1666], ["Hf", 0.4052, 0.8782, 0.5232], ["O", 0.1973, 0.5243, 0.4698], ["Nb", 0.7774, 0.3722, 0.5444], ["O", 0.07, 0.5501, 0.1424], ["Nb", 0.1442, 0.0185, 0.4051], ["O", 0.8312, 0.6136, 0.9166], ["O", 0.09, 0.1733, 0.3102], ["O", 0.4315, 0.4454, 0.4743], ["Nb", 0.1306, 0.5317, 0.294], ["O", 0.6307, 0.6615, 0.7824], ["O", 0.0612, 0.0883, 0.5239], ["O", 0.9205, 0.3966, 0.0197], ["O", 0.0845, 0.6922, 0.6012], ["O", 0.6954, 0.8689, 0.7996], ["O", 0.603, 0.0415, 0.2269], ["O", 0.8449, 0.686, 0.6579], ["O", 0.478, 0.5109, 0.6746], ["O", 0.5427, 0.2952, 0.7692], ["Hf", 0.001, 0.1822, 0.6614], ["O", 0.7212, 0.4721, 0.6645], ["O", 0.1563, 0.7866, 0.8191], ["Nb", 0.9458, 0.257, 0.2993], ["O", 0.4213, 0.658, 0.0849], ["O", 0.1635, 0.2067, 0.0745], ["O", 0.8671, 0.2851, 0.6483], ["O", 0.2115, 0.3944, 0.2581], ["O", 0.2707, 0.0507, 0.285], ["O", 0.8273, 0.5764, 0.1501], ["O", 0.9285, 0.0469, 0.7326]]}, "structure_after_r2scan": {"lattice_angstrom": [[11.474, -0.032, -0.087], [-0.032, 10.893, -0.051], [-0.087, -0.051, 11.835]], "sites_fractional": [["Hf", 0.4498, 0.6737, 0.2689], ["O", 0.8393, 0.7761, 0.4171], ["O", 0.8448, 0.9584, 0.2376], ["O", 0.8974, 0.8483, 0.8611], ["Nb", 0.3502, 0.9207, 0.9626], ["Nb", 0.9373, 0.5936, 0.0629], ["Nb", 0.7796, 0.7232, 0.8112], ["Nb", 0.5333, 0.11, 0.724], ["O", 0.4718, 0.0013, 0.8321], ["O", 0.5132, 0.5238, 0.9066], ["O", 0.2746, 0.9256, 0.4851], ["Nb", 0.7524, 0.0555, 0.1492], ["O", 0.7532, 0.982, 0.0136], ["O", 0.4146, 0.4015, 0.088], ["O", 0.6296, 0.7056, 0.2793], ["Nb", 0.7017, 0.5567, 0.2749], ["Nb", 0.5862, 0.446, 0.7702], ["O", 0.6376, 0.2261, 0.0832], ["Hf", 0.3685, 0.5753, 0.5592], ["O", 0.8291, 0.1925, 0.9283], ["O", 0.8441, 0.2547, 0.4084], ["O", 0.4079, 0.781, 0.8837], ["O", 0.2717, 0.6514, 0.2728], ["O", 0.4294, 0.1747, 0.608], ["O", 0.4337, 0.9534, 0.0892], ["Hf", 0.2436, 0.2287, 0.2297], ["O", 0.9404, 0.4951, 0.528], ["O", 0.5314, 0.9508, 0.6249], ["Nb", 0.9139, 0.672, 0.5222], ["Hf", 0.0469, 0.8399, 0.9597], ["Hf", 0.9334, 0.7978, 0.2763], ["O", 0.3043, 0.2172, 0.4034], ["O", 0.0909, 0.2327, 0.8133], ["O", 0.5526, 0.2737, 0.326], ["Hf", 0.519, 0.8171, 0.7577], ["Hf", 0.8133, 0.0221, 0.845], ["O", 0.4144, 0.7533, 0.6325], ["Nb", 0.4491, 0.2508, 0.4667], ["O", 0.0626, 0.9059, 0.3436], ["O", 0.4767, 0.0509, 0.4102], ["Nb", 0.0977, 0.4921, 0.5927], ["O", 0.5305, 0.5013, 0.2585], ["O", 0.7042, 0.4094, 0.9014], ["O", 0.4375, 0.8565, 0.3047], ["O", 0.2675, 0.0699, 0.9096], ["O", 0.9955, 0.4114, 0.2941], ["Nb", 0.3965, 0.5441, 0.0025], ["O", 0.2384, 0.575, 0.6802], ["O", 0.0369, 0.529, 0.7446], ["O", 0.0406, 0.6465, 0.9419], ["O", 0.7381, 0.4947, 0.4172], ["O", 0.6979, 0.4242, 0.1587], ["Nb", 0.1303, 0.1502, 0.9424], ["O", 0.8522, 0.2068, 0.1622], ["Nb", 0.7716, 0.3207, 0.0109], ["Nb", 0.4476, 0.0232, 0.2534], ["O", 0.4417, 0.6828, 0.441], ["O", 0.2144, 0.8629, 0.0232], ["O", 0.0219, 0.6548, 0.355], ["O", 0.1206, 0.3306, 0.6025], ["O", 0.6345, 0.2614, 0.5312], ["O", 0.4112, 0.1909, 0.1818], ["O", 0.0218, 0.0273, 0.9676], ["O", 0.971, 0.7856, 0.1042], ["O", 0.6901, 0.1036, 0.7437], ["Nb", 0.1539, 0.6255, 0.8148], ["O", 0.2541, 0.5457, 0.9221], ["Nb", 0.5412, 0.3303, 0.1819], ["Hf", 0.4358, 0.8728, 0.4909], ["O", 0.2046, 0.5345, 0.4716], ["Nb", 0.7632, 0.3549, 0.5372], ["O", 0.0779, 0.5674, 0.146], ["Nb", 0.1622, 0.0183, 0.405], ["O", 0.8134, 0.6378, 0.9447], ["O", 0.0866, 0.1669, 0.3075], ["O", 0.4277, 0.4168, 0.4854], ["Nb", 0.1466, 0.5511, 0.294], ["O", 0.6238, 0.6641, 0.7754], ["O", 0.0847, 0.0862, 0.5281], ["O", 0.9045, 0.4259, 0.0438], ["O", 0.0539, 0.7079, 0.5746], ["O", 0.6908, 0.8757, 0.806], ["O", 0.6106, 0.032, 0.2215], ["O", 0.8349, 0.6924, 0.664], ["O", 0.4661, 0.5046, 0.6838], ["O", 0.5347, 0.2827, 0.7814], ["Hf", 0.0162, 0.1811, 0.6591], ["O", 0.7086, 0.453, 0.6636], ["O", 0.1461, 0.793, 0.8144], ["Nb", 0.9451, 0.2587, 0.2929], ["O", 0.4292, 0.6731, 0.0973], ["O", 0.1577, 0.235, 0.0773], ["O", 0.8738, 0.274, 0.6263], ["O", 0.2281, 0.4026, 0.2664], ["O", 0.2702, 0.0369, 0.2691], ["O", 0.8404, 0.6275, 0.2002], ["O", 0.9359, 0.0498, 0.7358]]}, "run_times": ["r²SCAN and HSE06 on the channel's crystal in our DFT code (8 atoms): 8 s on 16 vCPUs (Intel Xeon).", "melt and quench of the insulator on the channel with PET-MAD, 10 runs (274 atoms): 1,263 to 2,039 s each on 16 vCPUs (AMD EPYC).", "r²SCAN relaxation of the stack in our DFT code, 10 runs (370 atoms): 253 to 561 s each on 16 vCPUs (AMD EPYC, Intel Xeon).", "melt, quench and vibrations of the glass with PET-MAD, on its energy's gradient, 6 runs (97 atoms): 3,056 to 4,097 s each on 4 vCPUs (AMD EPYC).", "r²SCAN relaxation of the glass in our DFT code, 6 runs (97 atoms): 85 to 609 s each on 16 vCPUs (AMD EPYC).", "levels of the glass in our DFT code, once with HSE06 and twice with dielectric-dependent PBE0, 6 runs (97 atoms): 247 to 497 s each on 16 vCPUs (AMD EPYC, Intel Xeon)."]}